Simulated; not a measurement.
{"formula": "TlBe2F5", "space_group": "C2/c", "property": "Seebeck coefficient against doping and temperature", "of": {"carriers": "electrons"}, "method": {"name": "Boltzmann equation at a constant relaxation time, on HSE06's bands with spin–orbit coupling, as our own script fitted them to its levels and r²SCAN's", "program": "The DFT code and BoltzTraP2 26.3.1", "known_error": "In our only tests with gaps over 1 eV in r²SCAN, on three oxides and TiCoSb, whose gaps reach 2.2 eV, it fell short of all 14 measured coefficients, typically by a third. Our checks add no k-points between the lines that a note describes, so a value can occasionally be off by several times what they show, above all where many bands cross near an edge, as in a supercell."}, "notes": ["Each mass is that of one parabolic band with as many electrons and the same conductivity or Seebeck coefficient.", "The values without an axis are for grains of all orientations side by side. In so low a symmetry the axes are the conductivity's principal ones, which are found anew at each doping and temperature.", "While one sign of carrier conducts, the coefficient depends on how the relaxation time changes with energy, and not on its length. The second set of values has scattering in proportion to the density of states, which in doped crystals missed measurements by more, nearly always falling short, and sometimes had the wrong sign.", "The highest power factor is sought among the dopings of 10¹⁷ to 10²¹ per cm³ that give the coefficient the carriers' own sign, and leave the Fermi level within 0.5 eV of the gap.", "Doping only moves the Fermi level in the static crystal's bands, which is crude at 10²¹ per cm³. Phonon drag and polarons are left out, and whether the crystal can be so doped or so heated isn't calculated.", "The remaining notes are on the crystal's structure and ground state.", "Without spin–orbit coupling, the gap in r²SCAN of a halide of Tl or Pb is typically about 10% too narrow.", "With spin–orbit coupling a gap in r²SCAN is usually too narrow, so it needn't be nearer the real one than the gap without."], "values": {"net_doping_per_cm3": [1e+18, 1e+19, 1e+20, 1e+21], "seebeck_coefficient_microvolt_per_K": {"300 K": [-468, -273, -106, -22], "600 K": [-559, -362, -176, -47], "900 K": [-613, -415, -224, -72]}, "seebeck_coefficient_with_scattering_by_density_of_states_microvolt_per_K": {"300 K": [-421, -228, -73, null], "600 K": [-508, -312, -130, null], "900 K": [-558, -361, -171, -17]}, "seebeck_coefficient_by_axis_microvolt_per_K": {"best conducting": {"300 K": [-468, -273, -106, null], "600 K": [-560, -363, -178, null], "900 K": [-614, -416, -225, null]}, "second": {"300 K": [-468, -273, -106, -25], "600 K": [-558, -362, -176, -50], "900 K": [-612, -415, -224, -77]}, "third": {"300 K": [-468, -273, -106, -24], "600 K": [-558, -361, -175, -48], "900 K": [-611, -413, -222, -72]}}, "conductivity_over_relaxation_time_1e18_per_ohm_m_s": {"300 K": [0.034, 0.34, 3.3, 25], "600 K": [0.033, 0.33, 3.2, 25], "900 K": [0.031, 0.3, 3.0, 22]}, "conductivity_over_relaxation_time_by_axis_1e18_per_ohm_m_s": {"best conducting": {"300 K": [0.046, 0.46, 4.5, null], "600 K": [0.044, 0.44, 4.3, null], "900 K": [0.042, 0.41, 4.0, null]}, "second": {"300 K": [0.028, 0.28, 2.7, 21], "600 K": [0.027, 0.27, 2.6, 20], "900 K": [0.025, 0.25, 2.4, 19]}, "third": {"300 K": [0.028, 0.28, 2.7, 20], "600 K": [0.027, 0.27, 2.6, 20], "900 K": [0.025, 0.25, 2.4, 18]}}, "fermi_level_above_the_conduction_band_bottom_eV": {"300 K": [-0.08, -0.01, 0.09, 0.38], "600 K": [-0.21, -0.09, 0.06, 0.37], "900 K": [-0.36, -0.18, 0.02, 0.35]}, "conductivity_mass_in_electron_masses": {"300 K": [0.82, 0.83, 0.85, 1.1], "600 K": [0.86, 0.87, 0.89, 1.1], "900 K": [0.92, 0.92, 0.95, 1.3]}, "seebeck_mass_in_electron_masses": {"300 K": [0.82, 0.82, 0.83, 0.73], "600 K": [0.83, 0.83, 0.84, 0.79], "900 K": [0.84, 0.84, 0.84, 0.83]}, "highest_power_factor_over_relaxation_time_1e10_W_per_m_K2_s": {"300 K": 3.8, "600 K": 10, "900 K": 17}, "doping_at_that_power_factor_per_cm3": {"300 K": 6e+19, "600 K": 2e+20, "900 K": 3e+20}, "seebeck_coefficient_at_that_power_factor_microvolt_per_K": {"300 K": -134, "600 K": -139, "900 K": -150}, "gap_of_these_bands_eV": 5.75}, "structure": {"cell": {"a": 8.053, "b": 4.634, "c": 12.253, "beta": 91.19}, "sites": [["Tl", "4a", 0, 0, 0], ["Be", "8f", 0.1675, 0.4791, 0.2034], ["F", "4e", 0, 0.5907, 0.25], ["F", "8f", 0.1701, 0.4948, 0.5815], ["F", "8f", 0.1892, 0.1564, 0.2398]], "relaxed_in": "r²SCAN", "starting_structure": "a calculated one from the Materials Project"}, "ground_state": {"method": "r²SCAN", "program": "dft", "energy_above_hull_meV_per_atom": 3, "magnetic_order": "none"}, "notes_on_the_results": {"notes": ["The bands are r²SCAN's, corrected by a fit to HSE06's own levels at 41 k-points. Near the edges the fit misses a point that is left out of it by about 1 meV, on average.", "The bands have a gap of 5.75 eV, against a gap of 4.94 eV in r²SCAN with spin–orbit coupling.", "The sums count the calculated bands' states within 1.2 eV of the band edges, with BoltzTraP2's limit on the Fermi function's argument (fd._FD_XMAX) set to 60. For the second set, our script finds the mean squared velocity at each energy in bins of 0.005 meV, on up to eight randomly shifted k-meshes.", "BoltzTraP2 interpolated the bands from 651 k-points that symmetry leaves distinct, and misses further points near the edges by about 1 meV. The crystal's lattice planes lie up to 12.3 Å apart, so each k-point near a band edge was put on a line of 12 across the zone, at right angles to those planes. As a check, the sums were repeated with lines of half as many, and with a Fourier series that is smoother from one line to the next, each time with other random shifts. That changes the given tables of Seebeck coefficients and conductivities by 5% or less, with a coefficient's size taken as at least 86 μV/K and at most 500. Any that it changes by over 5%, or doesn't give, is null, as is an axis's coefficient wherever its conductivity is. So is any mass or power factor that rests on one, or itself changes by over 10%, or whose best doping isn't settled.", "The remaining notes are on the crystal's structure and ground state.", "The crystal's relaxation began in space group P2/c with 32 atoms in the primitive cell, and ended within 0.03 Å of the higher symmetry of space group C2/c."]}, "run_times": {"this_property": ["r²SCAN+SOC single point with band energies, 5 runs (16 atoms, 50 k-points): from 7 s (bands at 5 k-points) to 52 s (bands at 119 k-points) on 16 vCPUs, summing to 2.6 min.", "Gaussian-process model of a hybrid's correction to the bands, 3 runs: 1 s each on 4 vCPUs (AMD EPYC), summing to 3 s.", "HSE06+SOC single point with band energies, 2 runs (16 atoms, 24 k-points, light settings): 73 s (bands at 18 k-points) and 1.9 min (bands at 12 k-points) on 16 vCPUs.", "r²SCAN+SOC single point with band energies, 3 runs (16 atoms, 50 k-points): from 56 s to 63 s (both of those: bands at 133 k-points) on 16 vCPUs (Intel Xeon), summing to 2.9 min.", "BoltzTraP2, band interpolation and Boltzmann transport, 3 runs (16 atoms, 4 bands): from 10 s to 15 s (both of those: 651 irreducible k-points) on 4 vCPUs (AMD EPYC), summing to 40 s.", "Together these used 2.3 vCPU-hours."]}}